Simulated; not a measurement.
{"formula": "Pr2Be2GeO7", "space_group": "P-42_1m", "property": "effective masses", "method": {"name": "r²SCAN without spin–orbit coupling or phonons, as the bare bands' conductivity masses, averaged over each edge's carriers at 300 K", "program": "Our DFT code and BoltzTraP2 26.3.1"}, "notes": ["A carrier's mass is the harmonic mean over directions.", "The distance to the next band is the least at one k-point, among the states within 0.1 eV of the edge.", "A density-of-states mass gives the effective density of states at 300 K, and can lie under the conductivity mass where a band isn't parabolic.", "Real 4f levels, which are left out, can lie within the gap, and then take the place of a band edge.", "The remaining notes are on the crystal's structure and ground state.", "Pr is calculated as trivalent, with its 4f electrons held in the core, so their moment and levels are left out. Its PAW file is pslibrary's, regenerated with an added f projector that was set by agreement with VASP.", "Pr's filled 4f level can really lie above the anions' bands, and narrow the gap greatly.", "The gap in r²SCAN is usually too narrow, unless a real 4f level lies inside it."], "caution": "Some of these results are doubtful; see the notes after them.", "structure": {"cell": {"a": 7.627, "c": 4.925}, "sites": [["Pr", "4e", 0.1597, 0.6597, 0.4956], ["Be", "4e", 0.367, 0.867, 0.0392], ["Ge", "2a", 0, 0, 0], ["O", "2c", 0, 0.5, 0.8324], ["O", "4e", 0.3583, 0.8583, 0.7196], ["O", "8f", 0.0769, 0.1732, 0.7987]], "relaxed_in": "r²SCAN", "starting_structure": "a measured one from the Crystallography Open Database"}, "values": {"electron_mass_mₑ": 0.55, "electron_masses_by_direction_mₑ": {"in the ab plane": 0.49, "along c": 0.7}, "electron_density_of_states_mass_mₑ": 0.54, "effective_density_of_conduction_states_at_300_K_per_cm3": 9.9e+18, "conduction_bottom_at": "Γ", "distance_to_the_next_conduction_band_eV": 0.53, "hole_mass_mₑ": 7.9, "hole_masses_by_direction_mₑ": {"in the ab plane": 7.3, "along c": 9.4}, "hole_density_of_states_mass_mₑ": 5.5, "effective_density_of_valence_states_at_300_K_per_cm3": 3.2e+20, "valence_top_at": "Γ", "distance_to_the_next_valence_band_eV": 0.0}, "ground_state": {"method": "r²SCAN", "program": "our DFT code", "energy_above_hull_meV_per_atom": 0, "magnetic_order_without_4f_moments": "none"}, "notes_on_the_results": {"on_the_method": {"known_error": "We have no test on bands as narrow as its holes', whose masses depend strongly on the functional, and whose real carriers often hop as small polarons."}}, "run_times": {"this_property": ["Our DFT code, r²SCAN single point with band energies, 5 runs (24 atoms, 45 k-points): from 6 s (bands at 30 k-points) to 36 s (bands at 320 k-points) on 16 vCPUs (AMD EPYC), summing to 91 s.", "Our DFT code, r²SCAN single point with band energies (24 atoms, 45 k-points, bands at 12 k-points): 18 s on 4 vCPUs (AMD EPYC).", "BoltzTraP2, band interpolation and Boltzmann transport (24 atoms, 7 bands, 188 irreducible k-points): 7 s on 4 vCPUs (AMD EPYC).", "Together these used 26 vCPU-minutes."]}}